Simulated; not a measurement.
{"title": "Selective deposition: HfCp(OMe)₃ [(cyclopentadienyl)trimethoxohafnium] on a layer of the inhibitor SiMe₃(NMe₂) [(dimethylamino)trimethylsilane] on amorphous SiO₂ with 4.1 OH per nm²", "layer": {"each_molecule_binds_by": "SiMe₃(NMe₂) + H* → SiC₃H₉* + C₂H₇N", "molecules_in_the_full_cell": 4, "molecules_per_nm2": 2.8, "note": "The layer is taken as given here, whether or not it would form and last at a process's temperature."}, "notation": "A star marks what is bound to the surface, and an inhibitor's group is written as its formula in square brackets.", "series": [{"series": "Selective deposition: HfCp(OMe)₃ [(cyclopentadienyl)trimethoxohafnium] on a layer of SiMe₃(NMe₂) [(dimethylamino)trimethylsilane] on each surface", "what_changes": "the surface"}, {"series": "Selective deposition: each precursor on a layer of SiMe₃(NMe₂) [(dimethylamino)trimethylsilane] on amorphous SiO₂ with 4.1 OH per nm²", "what_changes": "the precursor"}, {"series": "Selective deposition: HfCp(OMe)₃ [(cyclopentadienyl)trimethoxohafnium] on a layer of each inhibitor on amorphous SiO₂ with 4.1 OH per nm²", "what_changes": "the inhibitor"}], "method": {"slab": "The slab was cut from a glass that the learned potential PET-MAD-S 1.6 quenched from the melt, and that r²SCAN+rVV10 relaxed to zero stress. Its lower part is held, and the cut bonds there are capped with H or OH. That potential chose which silanols to condense, and annealed the top, and r²SCAN+rVV10 then chose among several forms. Learned potentials proposed the layer's packing. For this record DFT relaxed all but the 34 held atoms of the slab's 149 (Si₃₃C₁₂H₄₄O₆₀), in a periodic cell of 12.05 by 12.04 Å at 91° (1.45 nm²) that is 32.5 Å high. Those atoms and that height are the full layer's.", "dft": "Plane-wave PAW DFT, with a cutoff of 540 eV (around which the plane waves fade out), the Γ point alone, Gaussian smearing of 0.01 eV and a dipole correction. Each gas is one molecule in a box, at the same cutoff. Structures were converged on r²SCAN+rVV10's own forces, to 0.05 eV/Å, or at worst 0.1, unless a doubt says otherwise, by our optimiser, in which a learned potential only chooses the next point. Each energy is then a single point with a search for lower electronic states, magnetic ones included. The values in HSE06-D3(BJ), optB88-vdW, rev-vdW-DF2 and ωB97M-V are such single points on r²SCAN+rVV10's structures, and not those methods' own minima or saddles.", "search": "The structures were proposed by the potential PET-MAD (PET-MAD-S 1.6, learned from r²SCAN without spin), with D3(BJ) added. For binding, the whole precursor was dropped on the layer from up to 32 starts, and the lowest were briefly annealed with the layer. A reaction's own start counts as bound too, unless the potential's way in to it has a hump that would hinder it. A lower start behind such a hump is noted, or listed as a reaction if it binds by over 1.8 eV. Each search's energies count from the lowest, in DFT, of a few forms of the layer alone, among them any lower one that it had itself made. These reactions were searched, unless a note says otherwise: the sort that is fastest on the clean face and up to two others, at the roomiest places that the layer leaves, and the likeliest of a few sorts of attack on the inhibitor. For each, the precursor was lowered into the layer from up to 32 starts, held with its bonds half made, and annealed. The lowest structures were climbed to saddles, or scanned along those bonds. Where the top was low, the precursor was also drawn back out by stages, to look for a higher point on its way in. DFT then converged the best path's top and its products, but didn't follow the path between them. A saddle has a negative curvature in DFT along the reacting bonds, and may have soft unstable motions besides. Where none was reached, the top is a structure that springs held, without the springs' energy, which can lie above or below the true saddle. Where the way in has a top too, the values are for the one whose free energy at 500 K is estimated to be higher, and each rate takes whichever is higher by its own method and temperature. A second learned potential also annealed some of the best structures, and its structure is used where DFT found that clearly lower. A lower pose or path, or another reaction altogether, may exist.", "states": "All of these are r²SCAN+rVV10's, unless a key names another method. An atom's number is its place in the cell, and a bonded neighbour is any atom within about 1.3 times the sum of the covalent radii, which at a saddle can be a mere contact. Energies count from the surface before the step, with any arriving gas far away. A slab's gap and edges are those of the whole thin slab at its k-points, surface states and underside included, so they aren't the material's own. The dipole is the whole cell's, and is positive where its positive end is on top. The room above a site is the mean distance to the inhibitors' nearest heavy atom from points 1.5, 3 and 4.5 Å above it, each counted up to 6 Å. Positions are those of the precursor and the atoms that hold it, with the vacuum along +z.", "rates": "Rates are by transition-state theory, from each named method's energies on r²SCAN+rVV10's structures, with a value for each temperature. The spread is the range of the methods' logarithms. rev-vdW-DF2 and optB88-vdW are close kin, so their agreement shows little. Gases are ideal, with their translation, rigid rotation, symmetry number and spin. Calculated vibrations are r²SCAN+rVV10's harmonic ones, of the whole molecule and of the surface's light atoms that it engages. A small imaginary one counts as real, and any under 50 cm⁻¹ is raised to that. Estimated vibrations come from a rule of ours, which turns a gas's rigid motions into soft vibrations and is fitted to calculated ones, so their prefactors are only typical ones. On 919 calculated states, most of them outside that fit, it misses the free energy's thermal part by 12% on average (about 13-fold in a rate at 280 °C), and by far more with bulky ligands, so it's shifted to match a like calculated state where there is one. For a bulky precursor that is bonded or reacting on an insulator's layer, that shift instead comes from fits of ours to how tightly its structure is held, made on about 4,000 calculated states. With each face left out in turn, they miss those states' thermal part by 5% on average (about threefold in a rate at 250 °C). They're less sure in the most crowded states, and at a top that is no saddle. Every site is taken to cover 0.2 nm², to match the calculated one, to ignore its neighbours and to trap each molecule that strikes it while it's empty. Desorption follows from that by detailed balance. “At once” marks a constant over kT/h, about 10¹³ s⁻¹, where this theory fails and no spread is given. A reaction's rate is how fast an unreacted site is converted for good, if that were its only reaction. A product can fall back until its by-product leaves, or until a further step uses it up, which is assumed to take a second. Only the time that a site spends unreacted is counted, so a rate can exceed that step's. The rate includes the wait for a molecule, so it can't exceed the collisions, and methods that all reach that limit may still differ on the barrier. Tunnelling, other conformers and a weakly bound molecule's free gliding are left out, so the spread isn't the whole error. These are single steps on an ideal face, and not rates of growth."}, "known_errors": ["A second check judged r²SCAN+rVV10's mean errors by pass marks that we fixed beforehand. The 55 free-energy barriers to desorption from metals were 22% off, mostly too high, which passes, but is no better than guessing one value for all (rev-vdW-DF2 was 30% off, mostly too low, and misses). Without Au and Ag r²SCAN+rVV10's error is 32%, which would miss. The 31 on bare oxides and graphite were 18% off, which passes (rev-vdW-DF2 was 29% off, and misses). The 20 prefactors of desorption were 1.5 decades off, mostly too high, which only just passes, but is no better than guessing one value for all. The 16 free-energy barriers to a first reaction on metals were 26% off, mostly too low, which misses (rev-vdW-DF2 was 26% off, mostly too low, and misses). The 14 free-energy barriers to a layer's decomposition on metals were 51% off, mostly too high, which misses, and is no better than guessing one value for all (rev-vdW-DF2 was 50% off, and misses). The worst was four times too high, in a perfect layer that left its fragments no free site, and 3 more layers gave no value. The 10 chances that a precursor reacts at a collision were 4.2 decades off, too high in 8, which misses, and is no better than guessing one value for all (rev-vdW-DF2 was 4.0 decades off, too high in 8, and misses). About half of those references are our estimates from the dose that saturates a face, whereas the calculation is for its best site. The 12 chances that H₂ or CH₄ reacts at a collision with a metal were 1.6 decades off, too high in 12, which passes (rev-vdW-DF2 was 1.0 decades off, too high in 10, and passes). The 43 full layers' densities were 27% off, which misses. On metals the outcome was right for 42 of 43 molecules that react on heating, and 18 of 27 that leave whole, which misses. Another 5 of its slowest cases hadn't ended. No rate was checked for a precursor of Mo, Ru or Hf, on a native oxide, or for any precursor on a layer.", "The layer is one packing in a small periodic cell, on an ideal slab, and a missing molecule repeats in every cell. A real layer has a range of gaps, and boundaries and dirt, and can spread aside to make room. A co-reactant can also change it, as by hydrolysing a silane's remaining ligands. So these numbers don't say whether a real film grows. No barrier in a layer has been checked against a measurement.", "Forty cases on layers were searched again, from another seed and with twice the effort. In r²SCAN+rVV10, 76 bound states moved by 0.06 eV on average (5% of the binding), and three were lower by 0.2 to 0.9 eV. 126 reactions' tops moved by 0.15 eV (13% of their mean distance from the gas's level): 12 were lower by 0.2 to 1.3 eV, and 14 higher by 0.2 to 1.0. Both searches share their potentials and their rules for sites, and can miss the same path.", "Outside the rates, energies are electronic ones, extrapolated to no smearing, with no zero-point, thermal or entropy terms and no spin–orbit coupling. They hold for this slab and coverage, and the slab's size wasn't varied for this case.", "These are calculated steps on ideal slabs, and no forecast of whether or where a film grows, even where the methods agree. A rule that we built on such steps called 22 of 50 published cases of selective deposition rightly (44%), where always saying “no selectivity” gets 25.", "The SiO₂ slab isn't in its lowest form. The values here count from the slab as it was prepared, unless they say otherwise."], "doubts": ["This is one patch of 1.5 nm² of one glass, whose sites differ from each other and from other patches'. It has strained small rings, and hollows about 5 Å deep."], "on_the_full_layer": {"the_layer_alone": {"room_above_the_roomiest_site_Å": 3.2, "gap_eV": {"r²SCAN+rVV10": 5.7, "HSE06-D3(BJ)": 6.59}, "band_edges_from_the_vacuum_eV": {"r²SCAN+rVV10": {"highest_filled": -6.93, "lowest_empty": -1.22}, "HSE06-D3(BJ)": {"highest_filled": -7.57, "lowest_empty": -0.97}}, "dipole_e_Å": 0.06}, "binding": {"value": {"quantity": "adsorption energy of the whole precursor, which is negative where it binds", "eV": {"r²SCAN+rVV10": -0.74, "HSE06-D3(BJ)": -0.77, "optB88-vdW": -0.97, "rev-vdW-DF2": -0.58, "ωB97M-V": -0.85}, "agreement": "The slab's 5 methods with dispersion agree on the sign, and span 0.39 eV, or 53% of r²SCAN+rVV10's value."}, "held_by": "no bond or hydrogen bond, going by distances", "shortest_distances_Å": {"its Hf to an inhibitor's H": 3.3}, "height_of_its_Hf_above_the_undisturbed_layer's_highest_heavy_atom_Å": 1.0, "bader_charge_of_the_bound_molecule_e": -0.01}, "reactions": [{"sort": "exchange of its OMe with the face's O–H", "equation": "O–H* + HfCp(OMe)₃ → O–Hf(C₅H₅)(OMe)₂* + MeOH", "outcome": "DFT converged a saddle, which in the learned potential leads from the whole precursor to the products. On the way in between the inhibitors, the potential found no hump that lay above both its own top of the reaction and a level 1.1 eV under the gas.", "values": [{"quantity": "energy of the saddle, from the layer and the gas apart", "eV": {"r²SCAN+rVV10": 0.58, "HSE06-D3(BJ)": 0.76, "optB88-vdW": 0.47, "rev-vdW-DF2": 0.89, "ωB97M-V": 0.42}, "agreement": "The slab's 5 methods with dispersion agree on the sign, and span 0.47 eV, or 81% of r²SCAN+rVV10's value."}, {"quantity": "barrier, from the bound precursor to the saddle", "eV": {"r²SCAN+rVV10": 1.32, "HSE06-D3(BJ)": 1.52, "optB88-vdW": 1.44, "rev-vdW-DF2": 1.47, "ωB97M-V": 1.26}, "agreement": "The slab's 5 methods with dispersion span 0.26 eV, or 20% of r²SCAN+rVV10's value."}, {"quantity": "that top less the same reaction's on the clean face, each from its own reactants apart, in its own cell and at its own best site, which needn't be the same one", "eV": {"r²SCAN+rVV10": 1.72, "HSE06-D3(BJ)": 1.92, "optB88-vdW": 1.74, "rev-vdW-DF2": 1.89, "ωB97M-V": 1.49}, "agreement": "The slab's 5 methods with dispersion agree on the sign, and span 0.43 eV, or 25% of r²SCAN+rVV10's value."}, {"quantity": "reaction energy with all the products on the surface, from the layer and the gas apart", "eV": {"r²SCAN+rVV10": 0.47, "HSE06-D3(BJ)": 0.65, "optB88-vdW": 0.37, "rev-vdW-DF2": 0.82, "ωB97M-V": 0.21}, "agreement": "The slab's 5 methods with dispersion agree on the sign, and span 0.61 eV, or 130% of r²SCAN+rVV10's value."}, {"quantity": "reaction energy with its last product in the gas, from the layer and the gas apart", "eV": {"r²SCAN+rVV10": 0.79, "HSE06-D3(BJ)": 0.81, "optB88-vdW": 0.67, "rev-vdW-DF2": 1.04, "ωB97M-V": 0.53}, "agreement": "The slab's 5 methods with dispersion agree on the sign, and span 0.51 eV, or 65% of r²SCAN+rVV10's value."}], "states": [{"state": "the reaction's top", "energy_eV": 0.58, "lengths_Å": {"H93–O167": 1.18, "Hf150–O92": 2.39, "O92–H93": 1.21, "Hf150–O167": 2.16}, "height_of_its_Hf_above_the_undisturbed_layer's_highest_heavy_atom_Å": -0.3, "bader_charges_e": {"O92": -1.53, "H93": 0.64, "Hf150": 2.54, "O167": -1.25}, "gap_eV": {"r²SCAN+rVV10": 5.15, "HSE06-D3(BJ)": 5.82}, "dipole_e_Å": 0.41}, {"state": "the products on the surface", "energy_eV": 0.47, "lengths_Å": {"H93–O167": 0.99, "Hf150–O92": 2.15, "O92–H93": 1.72, "Hf150–O167": 2.29}, "height_of_its_Hf_above_the_undisturbed_layer's_highest_heavy_atom_Å": -0.5, "bonded_neighbours_Å": {"O92": "Si72 1.61, Hf150 2.15", "H93": "O167 0.99"}, "bader_charges_e": {"O92": -1.55, "H93": 0.64, "Hf150": 2.56, "O167": -1.22}, "gap_eV": {"r²SCAN+rVV10": 4.95, "HSE06-D3(BJ)": 5.65}, "dipole_e_Å": 0.32}, {"state": "the surface without what leaves", "energy_eV": 0.79, "lengths_Å": {"Hf150–O92": 2.0}, "height_of_its_Hf_above_the_undisturbed_layer's_highest_heavy_atom_Å": -0.7, "bonded_neighbours_Å": {"O92": "Si72 1.62, Hf150 2.00"}, "bader_charges_e": {"O92": -1.52, "Hf150": 2.53}, "gap_eV": {"r²SCAN+rVV10": 5.13, "HSE06-D3(BJ)": 6.0}, "dipole_e_Å": 0.42}]}, {"sort": "an attack across the Si–O bond that anchors the inhibitor", "equation": "O–[C₃H₉Si]* + HfCp(OMe)₃ → O–Hf(C₅H₅)(OMe)₂* + [C₃H₉Si]OMe", "outcome": "DFT converged a saddle, which in the learned potential leads from the whole precursor to the products. On the way in between the inhibitors, the potential found no hump that lay above both its own top of the reaction and a level 1.1 eV under the gas.", "values": [{"quantity": "energy of the saddle, from the layer and the gas apart", "eV": {"r²SCAN+rVV10": 0.75, "HSE06-D3(BJ)": 0.95, "optB88-vdW": 0.65, "rev-vdW-DF2": 1.08, "ωB97M-V": 0.48}, "agreement": "The slab's 5 methods with dispersion agree on the sign, and span 0.60 eV, or 80% of r²SCAN+rVV10's value."}, {"quantity": "barrier, from the bound precursor to the saddle", "eV": {"r²SCAN+rVV10": 1.49, "HSE06-D3(BJ)": 1.72, "optB88-vdW": 1.62, "rev-vdW-DF2": 1.66, "ωB97M-V": 1.32}, "agreement": "The slab's 5 methods with dispersion span 0.40 eV, or 27% of r²SCAN+rVV10's value."}, {"quantity": "reaction energy with all the products on the surface, from the layer and the gas apart", "eV": {"r²SCAN+rVV10": -0.31, "HSE06-D3(BJ)": -0.2, "optB88-vdW": -0.49, "rev-vdW-DF2": 0.02, "ωB97M-V": -0.58}, "agreement": "The slab's 5 methods with dispersion lie on both sides of zero, and span 0.60 eV, or 194% of r²SCAN+rVV10's value."}, {"quantity": "reaction energy with its last product in the gas, from the layer and the gas apart", "eV": {"r²SCAN+rVV10": -0.04, "HSE06-D3(BJ)": -0.01, "optB88-vdW": -0.02, "rev-vdW-DF2": 0.06, "ωB97M-V": -0.11}, "agreement": "The slab's 5 methods with dispersion disagree on the sign, and span 0.17 eV, about a value near zero."}], "states": [{"state": "the reaction's top", "energy_eV": 0.75, "lengths_Å": {"Si111–O162": 1.97, "Hf150–O96": 2.23, "Si111–O96": 2.02, "Hf150–O162": 2.1}, "height_of_its_Hf_above_the_undisturbed_layer's_highest_heavy_atom_Å": -0.3, "bader_charges_e": {"O96": -1.6, "Si111": 2.99, "Hf150": 2.56, "O162": -1.32}, "gap_eV": {"r²SCAN+rVV10": 4.6, "HSE06-D3(BJ)": 5.56}, "dipole_e_Å": 0.4}, {"state": "the products on the surface", "energy_eV": -0.31, "lengths_Å": {"Si111–O162": 1.71, "Hf150–O96": 2.03, "Si111–O96": 3.74, "Hf150–O162": 2.29}, "height_of_its_Hf_above_the_undisturbed_layer's_highest_heavy_atom_Å": -0.6, "bonded_neighbours_Å": {"O96": "Si74 1.58, Hf150 2.03", "Si111": "O162 1.71, C120 1.85, C116 1.85, C112 1.86"}, "bader_charges_e": {"O96": -1.53, "Si111": 3.03, "Hf150": 2.58, "O162": -1.4}, "gap_eV": {"r²SCAN+rVV10": 4.5, "HSE06-D3(BJ)": 5.31}, "dipole_e_Å": 0.23}, {"state": "the surface without what leaves", "energy_eV": -0.04, "lengths_Å": {"Hf150–O96": 1.94}, "height_of_its_Hf_above_the_undisturbed_layer's_highest_heavy_atom_Å": -0.5, "bonded_neighbours_Å": {"O96": "Si74 1.60, Hf150 1.94", "Hf150": "O167 1.91, O96 1.94, O172 1.97, C151 2.48, C152 2.48, C155 2.50, C153 2.52, C154 2.52"}, "bader_charges_e": {"O96": -1.5, "Hf150": 2.54}, "gap_eV": {"r²SCAN+rVV10": 5.35, "HSE06-D3(BJ)": 5.96}, "dipole_e_Å": 0.53}]}], "not_searched": ["The clean face's reaction O–H* + HfCp(OMe)₃ → O–Hf(OMe)₃* + CpH wasn't searched here."], "rates": {"celsius": [150, 250, 350], "gas_pressure_Pa": 10, "log10_collisions_with_a_site_per_second": [4.1, 4.1, 4.1], "the_whole_molecule": {"vibrations": "estimated", "entropy_of_adsorption_J_per_mol_K_at_250_C_and_1_bar": -200, "desorption": {"log10_prefactor_per_second_at_250_C": 18.3, "arrhenius_activation_energy_eV_at_250_C": {"r²SCAN+rVV10": 0.63, "optB88-vdW": 0.86, "HSE06-D3(BJ)": 0.65, "ωB97M-V": 0.73}, "log10_rate_constant_per_second": {"r²SCAN+rVV10": [10.8, 12.3, "at once"], "rev-vdW-DF2": [12.7, "at once", "at once"], "optB88-vdW": [8.1, 10.1, 11.4], "HSE06-D3(BJ)": [10.5, 12.0, 13.0], "ωB97M-V": [9.6, 11.3, 12.4], "spread": [4.6, null, null]}}, "log10_share_of_sites_taken_if_it_did_not_react": {"r²SCAN+rVV10": [-6.7, -8.2, -9.2], "rev-vdW-DF2": [-8.6, -9.7, -10.5], "optB88-vdW": [-4.0, -6.0, -7.3], "HSE06-D3(BJ)": [-6.4, -7.9, -9.0], "ωB97M-V": [-5.4, -7.2, -8.3], "spread": [4.6, 3.7, 3.2]}}, "reactions": [{"equation": "O–H* + HfCp(OMe)₃ → O–Hf(C₅H₅)(OMe)₂* + MeOH", "vibrations": "calculated and estimated", "over_its_transition_state_from_the_bound_molecule": {"log10_prefactor_per_second_at_250_C": 7.2, "arrhenius_activation_energy_eV_at_250_C": {"r²SCAN+rVV10": 1.27, "rev-vdW-DF2": 1.41, "optB88-vdW": 1.38, "HSE06-D3(BJ)": 1.47, "ωB97M-V": 1.21}, "log10_rate_constant_per_second": {"r²SCAN+rVV10": [-7.9, -5.0, -3.0], "rev-vdW-DF2": [-9.6, -6.4, -4.2], "optB88-vdW": [-9.3, -6.1, -4.0], "HSE06-D3(BJ)": [-10.2, -6.9, -4.6], "ωB97M-V": [-7.2, -4.4, -2.5], "spread": [3.0, 2.5, 2.1]}}, "log10_reverse_rate_constant_per_second": {"r²SCAN+rVV10": [12.6, 12.7, 12.8], "rev-vdW-DF2": ["at once", "at once", "at once"], "optB88-vdW": [12.8, 12.9, 12.9], "HSE06-D3(BJ)": [12.7, 12.8, 12.8], "ωB97M-V": [11.5, 11.8, 12.0]}, "desorption_of_its_by_product": "at once", "log10_chance_that_a_colliding_molecule_reacts_before_it_leaves": {"r²SCAN+rVV10": [-18.7, -17.2, -16.2], "rev-vdW-DF2": [-22.5, -20.3, -18.7], "optB88-vdW": [-17.4, -16.2, -15.4], "HSE06-D3(BJ)": [-20.8, -18.9, -17.7], "ωB97M-V": [-16.7, -15.7, -14.9], "spread": [5.8, 4.6, 3.8]}, "log10_rate_per_site_per_second_if_it_were_the_only_reaction": {"r²SCAN+rVV10": [-14.5, -13.1, -12.2], "rev-vdW-DF2": [-18.4, -16.2, -14.7], "optB88-vdW": [-13.2, -12.1, -11.3], "HSE06-D3(BJ)": [-16.6, -14.8, -13.6], "ωB97M-V": [-12.6, -11.6, -10.9], "spread": [5.8, 4.6, 3.8]}}, {"equation": "O–[C₃H₉Si]* + HfCp(OMe)₃ → O–Hf(C₅H₅)(OMe)₂* + [C₃H₉Si]OMe, where the inhibitor's group is in square brackets", "vibrations": "calculated and estimated", "over_its_transition_state_from_the_bound_molecule": {"log10_prefactor_per_second_at_250_C": 7.3, "log10_rate_constant_per_second": {"r²SCAN+rVV10": [-10.7, -7.3, -5.0], "rev-vdW-DF2": [-12.7, -8.9, -6.3], "optB88-vdW": [-12.3, -8.5, -6.0], "HSE06-D3(BJ)": [-13.5, -9.5, -6.8], "ωB97M-V": [-8.7, -5.6, -3.6], "spread": [4.8, 3.9, 3.2]}}, "log10_rate_per_site_per_second_if_it_were_the_only_reaction": {"r²SCAN+rVV10": [-17.4, -15.5, -14.1], "rev-vdW-DF2": [-21.3, -18.6, -16.8], "optB88-vdW": [-16.2, -14.5, -13.3], "HSE06-D3(BJ)": [-19.8, -17.4, -15.8], "ωB97M-V": [-14.1, -12.8, -11.9], "spread": [7.2, 5.8, 4.9]}}]}}, "run_times": ["annealing of the layer with the learned potential PET-MAD and D3(BJ), 2 runs (137 to 149 atoms): 374 to 556 s each on 16 vCPUs (AMD EPYC).", "search for the precursor's poses on the layer with the learned potential PET-MAD and D3(BJ), 2 runs (163 to 175 atoms): 1,043 to 1,367 s each on 16 vCPUs (AMD EPYC).", "search for the precursor's reaction in the layer with the learned potential PET-MAD and D3(BJ), 4 runs (163 to 175 atoms): 2,256 to 3,568 s each on 16 vCPUs (AMD EPYC).", "r²SCAN+rVV10 relaxation of a molecule in the DFT code, with the learned potential PET-MAD choosing the steps (26 atoms): 70 s on 16 vCPUs (AMD EPYC).", "r²SCAN+rVV10 single point of a molecule in the DFT code, with a search for lower electronic states (26 atoms): 55 s on 16 vCPUs (AMD EPYC).", "r²SCAN+rVV10 relaxation, with the learned potential PET-MAD choosing the steps, 22 runs (137 to 175 atoms): 31 to 472 s each on 16 vCPUs (AMD EPYC, Intel Xeon).", "anneals by molecular dynamics, and relaxations with a learned potential, and not DFT, 6 runs (163 to 175 atoms): 116 to 235 s each on one shared H100.", "r²SCAN+rVV10 single point, with a search for lower electronic states, 16 runs (137 to 175 atoms): 81 to 397 s each on 16 vCPUs (AMD EPYC, Intel Xeon).", "r²SCAN+rVV10 search for a saddle in the DFT code, with the learned potential PET-MAD choosing the steps, 6 runs (163 to 175 atoms): 91 to 316 s each on 16 vCPUs (AMD EPYC, Intel Xeon).", "r²SCAN+rVV10 relaxation of a molecule in the DFT code, with the learned potential PET-MAD choosing the steps, 3 runs (6 to 18 atoms): 16 to 101 s each on 8 vCPUs (AMD EPYC, Intel Xeon).", "r²SCAN+rVV10 single point of a molecule in the DFT code, with a search for lower electronic states, 3 runs (6 to 18 atoms): 31 to 101 s each on 8 vCPUs (AMD EPYC, Intel Xeon).", "rev-vdW-DF2 single point, with a search for lower electronic states, 2 runs (137 to 149 atoms): 55 to 58 s each on 16 vCPUs (AMD EPYC).", "optB88-vdW single point, with a search for lower electronic states, 2 runs (137 to 149 atoms): 54 to 60 s each on 16 vCPUs (AMD EPYC, Intel Xeon).", "HSE06-D3(BJ) single point, with a search for lower electronic states (149 atoms): 21 s on one H200.", "ωB97M-V single point, with a search for lower electronic states (149 atoms): 29 s on one H200.", "rev-vdW-DF2 single point of a molecule in the DFT code, with a search for lower electronic states (26 atoms): 46 s on 16 vCPUs (AMD EPYC).", "optB88-vdW single point of a molecule in the DFT code, with a search for lower electronic states (26 atoms): 306 s on 16 vCPUs (Intel Xeon).", "HSE06-D3(BJ) single point of a molecule in the DFT code, with a search for lower electronic states (26 atoms): 15 s on one H100.", "ωB97M-V single point of a molecule in the DFT code, with a search for lower electronic states (26 atoms): 24 s on one H100.", "rev-vdW-DF2 single point of a molecule in the DFT code, with a search for lower electronic states, 3 runs (6 to 18 atoms): 13 to 94 s each on 8 vCPUs (AMD EPYC, Intel Xeon).", "optB88-vdW single point of a molecule in the DFT code, with a search for lower electronic states, 3 runs (6 to 18 atoms): 13 to 265 s each on 8 vCPUs (AMD EPYC, Intel Xeon).", "HSE06-D3(BJ) single point of a molecule in the DFT code, with a search for lower electronic states, 3 runs (6 to 18 atoms): 14 to 137 s each on 8 vCPUs (AMD EPYC, Intel Xeon).", "ωB97M-V single point of a molecule in the DFT code, with a search for lower electronic states, 3 runs (6 to 18 atoms): 40 to 373 s each on 8 vCPUs (AMD EPYC, Intel Xeon).", "rev-vdW-DF2 single points on 7 structures in the DFT code, with a search for lower electronic states, 2 runs (163 to 175 atoms): 320 to 782 s each on 16 vCPUs (AMD EPYC, Intel Xeon).", "optB88-vdW single points on 7 structures in the DFT code, with a search for lower electronic states, 2 runs (163 to 175 atoms): 546 to 728 s each on 16 vCPUs (AMD EPYC, Intel Xeon).", "HSE06-D3(BJ) single points on 7 structures in the DFT code, with a search for lower electronic states, 2 runs (163 to 175 atoms): 3,284 to 3,775 s each on 16 vCPUs (Intel Xeon).", "a run of the DFT code that needed more memory (175 atoms): 1,551 s on 16 vCPUs (AMD EPYC).", "ωB97M-V single points on 7 structures in the DFT code, with a search for lower electronic states (175 atoms): 5,567 s on 32 vCPUs (Intel Xeon).", "r²SCAN+rVV10 force constants by finite differences in the DFT code, 12 runs (26 to 175 atoms): 191 to 3,325 s each on 16 vCPUs (AMD EPYC, Intel Xeon).", "HSE06-D3(BJ) single point, with a search for lower electronic states (137 atoms): 19 s on one H100.", "ωB97M-V single point, with a search for lower electronic states (137 atoms): 30 s on one H100.", "ωB97M-V single points on 7 structures in the DFT code, with a search for lower electronic states (163 atoms): 11,072 s on 16 vCPUs (Intel Xeon)."]}